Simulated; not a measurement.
{"series": "Permittivity and gap: perovskite CaMO₃, as a (111) film at 0% biaxial strain", "what_changes": "M", "about": "These values are gathered from the members' own records, and the series may have further members that aren't given here. A pair of members is compared in the methods that have both. The methods disagree on it if two put it in opposite orders, each by more than any stated margin, and it's otherwise too close to tell if one is within that margin. Signs are counted likewise. A percentage is null where the mean size is within the margin. Agreement between methods doesn't show that they're right.", "quantities": [{"quantity": "1000 over the static permittivity normal to the film", "methods_and_checks": [{"for": ["Hf", "Zr"], "about": "DFT in VASP at 0 K, in small ordered cells, from structures that the learned potential PET-MAD proposed. Each functional has its own relaxations. A ferroelectric cell's permittivity is that of one frozen domain. So a dopant or strain that makes it more polar can lower it here, and yet raise it at room temperature, by bringing the Curie point nearer. No such permittivity has a check against measurements. Of the checks against measurements that bear on such cells, r²SCAN+rVV10 passed 2 and missed 1, as the members' records say."}, {"for": ["Ti"], "about": "DFT in VASP at 0 K, in small ordered cells, from structures that the learned potential PET-MAD proposed. Each functional has its own relaxations. A ferroelectric cell's permittivity is that of one frozen domain. So a dopant or strain that makes it more polar can lower it here, and yet raise it at room temperature, by bringing the Curie point nearer. No such permittivity has a check against measurements. Of the checks against measurements that bear on such cells, r²SCAN+rVV10 passed 2 and missed 3, as the members' records say. Undoped CaTiO₃'s permittivity in r²SCAN+rVV10 is about 290 to 590 along its axes, against a measured 170 at room temperature (quoted by Železný and others)."}], "agreement": {"margin": 0.5, "all methods": {"on_each_pair's_order": {"agree": 3, "disagree": 0}}}}, {"quantity": "1000 over the mean static permittivity"}, {"quantity": "the permittivity between fields of ±1 MV/cm normal to the film", "methods_and_checks": [{"for": ["Hf", "Zr"], "about": "DFT in VASP at 0 K, in small ordered cells, from structures that the learned potential PET-MAD proposed. Each functional has its own relaxations. For such cells it has no check against measurements."}, {"for": ["Ti"], "about": "DFT in VASP at 0 K, in small ordered cells, from structures that the learned potential PET-MAD proposed. Each functional has its own relaxations. Of the checks against measurements that bear on such cells, r²SCAN+rVV10 passed none and missed 1, as the members' records say."}], "agreement": {"margin": 4.8, "all methods": {"on_each_pair's_order": {"agree": 3, "disagree": 0}}}}, {"quantity": "the gap, in eV", "methods_and_checks": ["DFT in VASP at 0 K, in small ordered cells, from structures that the learned potential PET-MAD proposed. Each functional has its own relaxations, but for the hybrids and any G₀W₀, which are on the r²SCAN+rVV10 structures. Of the checks against measurements that bear on such cells, HSE06 passed 1 and missed none, as the members' records say."], "agreement": {"margin": 0.02, "all methods": {"on_each_pair's_order": {"agree": 3, "disagree": 0}}}}]}